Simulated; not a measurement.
{"formula": "C17H14O2", "space_group": "Cc", "property": "effective masses", "method": {"name": "r²SCAN+rVV10 without spin–orbit coupling or phonons, as the bare bands' conductivity masses, averaged over each edge's carriers at 300 K", "program": "The DFT code and BoltzTraP2 26.3.1"}, "notes": ["A carrier's mass is the harmonic mean over directions.", "The distance to the next band is the least at one k-point, among the states within 0.1 eV of the edge.", "A density-of-states mass gives the effective density of states at 300 K, and can lie under the conductivity mass where a band isn't parabolic.", "Coordinates of k are in the reciprocal axes of the conventional cell.", "The remaining notes are on the crystal's structure and ground state.", "In a crystal of molecules, the gap in r²SCAN+rVV10 was typically 35 to 45% narrower than by G₀W₀ in our tests."], "values": {"electron_mass_mₑ": 7.2, "electron_masses_by_direction_mₑ": {"at 6° from c": 4.7, "at 6° from the normal to the bc plane": 9.6, "along b": 10}, "electron_density_of_states_mass_mₑ": 6.0, "effective_density_of_conduction_states_at_300_K_per_cm3": 3.7e+20, "conduction_bottom_at": "zone-boundary point k = (1, 0, 0)", "distance_to_the_next_conduction_band_eV": 0.04, "hole_mass_mₑ": 6.3, "hole_masses_by_direction_mₑ": {"along c": 2.6, "normal to the bc plane": 14, "along b": 42}, "hole_density_of_states_mass_mₑ": 6.9, "effective_density_of_valence_states_at_300_K_per_cm3": 4.6e+20, "valence_top_at": "near k = (1, 0.33, 0)", "distance_to_the_next_valence_band_eV": 0.19}, "structure": {"cell": {"a": 29.754, "b": 5.649, "c": 7.197, "beta": 92.69}, "sites": [["C", "4a", 0, 0.0042, 0], ["C", "4a", 0.0341, 0.1836, 0.9886], ["C", "4a", 0.0777, 0.1444, 0.0573], ["C", "4a", 0.1099, 0.3305, 0.0565], ["C", "4a", 0.157, 0.2896, 0.126], ["C", "4a", 0.1707, 0.0832, 0.2198], ["C", "4a", 0.1888, 0.4655, 0.094], ["C", "4a", 0.2154, 0.0542, 0.2812], ["C", "4a", 0.2334, 0.4351, 0.1535], ["C", "4a", 0.2468, 0.2298, 0.2476], ["C", "4a", 0.3389, 0.3109, 0.9334], ["C", "4a", 0.3447, 0.0918, 0.0195], ["C", "4a", 0.3759, 0.4537, 0.9055], ["C", "4a", 0.3877, 0.0153, 0.0749], ["C", "4a", 0.4195, 0.3806, 0.9639], ["C", "4a", 0.4248, 0.1566, 0.0467], ["C", "4a", 0.4567, 0.4577, 0.4439], ["H", "4a", 0.011, 0.1614, 0.5633], ["H", "4a", 0.0512, 0.4901, 0.928], ["H", "4a", 0.0863, 0.03, 0.6092], ["H", "4a", 0.1467, 0.055, 0.7473], ["H", "4a", 0.1779, 0.3757, 0.5206], ["H", "4a", 0.2254, 0.1053, 0.8561], ["H", "4a", 0.2577, 0.4278, 0.6258], ["H", "4a", 0.2817, 0.2068, 0.2941], ["H", "4a", 0.3054, 0.3707, 0.8893], ["H", "4a", 0.3158, -0.019, 0.0448], ["H", "4a", 0.3716, 0.3752, 0.3385], ["H", "4a", 0.3923, 0.155, 0.6421], ["H", "4a", 0.4482, 0.2869, 0.3829], ["H", "4a", 0.458, 0.0934, 0.0906], ["O", "4a", 0.0223, 0.3902, 0.9137], ["O", "4a", 0.0993, 0.4668, 0.4939]], "relaxed_in": "r²SCAN+rVV10", "starting_structure": "a measured one from the Crystallography Open Database"}, "ground_state": {"method": "r²SCAN+rVV10", "program": "dft", "energy_above_hull_meV_per_atom": 186, "magnetic_order": "none"}, "notes_on_the_results": {"notes": ["The remaining notes are on the crystal's structure and ground state.", "Its volume ends 6% smaller than in the measured structure from which it began. The calculation leaves out thermal and zero-point expansion."], "on_the_method": {"known_error": "We have no test on crystals of molecules or on bands as narrow as its electrons' and holes', whose masses depend strongly on the functional, and whose real carriers often hop as small polarons."}}, "run_times": {"this_property": ["r²SCAN+rVV10 single point with band energies, 6 runs (66 atoms, 25 k-points): from 12 s (bands at 28 k-points) to 2.6 min (bands at 320 k-points) on 16 vCPUs, summing to 7.5 min.", "BoltzTraP2, band interpolation and Boltzmann transport (66 atoms, 4 bands, 289 irreducible k-points): 2 s on 4 vCPUs (AMD EPYC).", "Together these used 2.0 vCPU-hours."]}}